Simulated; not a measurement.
{"material": "amorphous SiO₂/largely crystalline HfO₂ with an oxide layer of Bi, at 3.6×10¹⁴ cations/cm²", "family": "thinner and thicker dipole layers between amorphous silica and largely crystalline hafnia", "design": {"dopant": "Bi", "codopant": null, "share": 50, "cations": 4}, "added_cations_1e14_per_cm2": {"Bi": 3.63}, "method": "Learned potentials made this structure. NEP89 quenched the two films, and PET-MAD relaxed them, and then, with every mass set to 25 u, melted the middle of the stack at 5000 K, held it at 3200 K for 4.5 ps, cooled it to 1400 K in 9 ps and then to 100 K, and relaxed it. r²SCAN at 500 eV (PAW, Γ point, dipole correction) then relaxed it for up to 12 steps, towards 0.12 eV/Å. Atoms tagged 0 stayed where the potentials put them, and those tagged 2 moved as one body. The undoped stacks' and crystalline oxides' values were calculated beforehand in the DFT code, with the same PAW files. A threshold shift is the vacuum step of a blank, which is the same stack with a layer of HfO₂, less this stack's. The blank's layer has as many cations as this one. What HSE06 adds to the blank is taken from a blank with eight. No cell was tested for whether bonds still join the silica to the hafnia.", "check_against_measurements": "At this dose the method failed its check. With La, Al and Y, mean shifts from the blank were 0.165 V off, where predicting no shift gives 0.166, though the three came out in the measured order. From the stack with no layer, which wasn't the check's zero, they were 0.05 V off. The measured values were interpolated or scaled from other doses, and the other elements and quantities are unchecked at this one. No measured shift was compared for Bi.", "limits": "There is no silicon channel, gate metal or fixed charge, and the layer was put at the interface by hand. The potentials have no explicit long-range electrostatics. PET-MAD's energies favour large dipoles more than r²SCAN's do, so it probably exaggerates differences between layers. The slab's free faces can set its gap. The melt's height is fixed by an assumed volume for each oxide, which the added thickness mostly repeats.", "note": "This is one small glass. Its step scatters from glass to glass by 0.6 to 1.2 V, depending on the layer, so only the mean of many is a prediction. A state's shares are as the DFT code divides it among the atoms, and another division would give other shares.", "zero_of_the_shifts": "The blank only adds HfO₂ to HfO₂, which should shift nothing, yet its vacuum step lies 0.21 ± 0.05 V from that of the stack with no layer, for an unknown cause. So the zero of these shifts is unsure by about that much, and those from the blank were mostly more negative than the measured ones.", "threshold_shift_of_all_cells_V": {"mean": -0.483, "standard_error": 0.069, "cells": 128, "mean_from_the_stack_with_no_layer": -0.269}, "r2SCAN": {"vacuum_step_hafnia_less_silica_eV": -2.923, "slab_gap_eV": 2.445, "highest_filled_state_shares": {"O": 0.95, "Si": 0.04, "Hf": 0.0, "Bi": 0.0}, "lowest_empty_state_shares": {"O": 0.4, "Si": 0.0, "Hf": 0.44, "Bi": 0.15}, "threshold_shift_V": 1.594, "largest_force_left_eV_per_angstrom": 0.099, "dopants": {"Bi": {"effective_coordination_number": 4.12, "oxygen_bond_angstrom": 2.232, "share_of_its_oxygens_on_Si": 0.47, "share_of_its_oxygens_on_Hf": 0.53}}, "Si_O_Si_bridges": 45, "oxygens_on_one_Si": 7, "O_O_bonds": 0}, "structure_from_the_learned_potentials": {"cell_angstrom": [10.5, 10.5, 28.0], "elements": "O Si O O Si O O O Si O O O Si Si O O Si O O Si Si Si O O O O O O O Si Si O O Si O Si Si O Si O O O O O O O Si O O Si O Si O Si O Si O O O Si O O O Si O O Si Si O O O O O O Hf O O Hf O Hf O Hf O O Hf O O O O O O Hf O O Hf Hf O O Hf O Hf O O O O O O Hf Hf Hf O Hf O Hf Hf O Hf O O O O Hf O O O Hf Hf O O Hf O O O Hf O O Hf O O O Hf O O O O O Bi Bi O Bi Bi O O O", "tags": "1110100111100111100000000110110111001101000010001111101001101001000010112221222212112121221121211111221121111122211211221122122112221211122212211111111111", "positions_angstrom": [[3.342, 7.022, 12.772], [8.758, 10.336, 11.873], [5.958, 6.188, 9.086], [5.727, 4.44, 7.363], [6.584, 7.322, 13.64], [9.86, 3.636, 5.964], [4.069, 10.345, 7.702], [7.506, 7.805, 10.416], [0.739, 1.605, 11.737], [6.823, 3.494, 9.302], [0.991, 4.805, 10.08], [3.89, 1.062, 5.36], [5.192, 7.603, 6.148], [6.219, 1.39, 11.023], [1.653, 7.39, 10.251], [3.254, 5.722, 9.093], [1.674, 6.06, 9.309], [2.062, 2.992, 5.712], [9.553, 6.292, 6.122], [6.739, 4.906, 8.521], [4.602, 10.347, 6.157], [10.162, 10.208, 6.589], [0.714, 2.523, 7.9], [4.682, 3.587, 5.275], [3.867, 2.398, 7.618], [9.715, 6.747, 11.136], [2.053, 0.784, 12.314], [0.279, 1.008, 5.792], [9.0, 2.338, 9.437], [8.482, 8.652, 9.431], [3.622, 2.554, 5.999], [4.438, 7.749, 10.293], [4.805, 1.277, 11.964], [8.148, 6.533, 11.205], [6.201, 0.14, 6.324], [4.479, 6.776, 8.991], [4.238, 8.005, 11.853], [0.761, 1.3, 10.179], [4.22, 1.172, 8.644], [3.203, 0.921, 9.899], [7.399, 4.626, 5.387], [4.439, 8.884, 5.45], [8.222, 4.952, 7.834], [5.248, 6.187, 5.353], [5.638, 1.187, 9.502], [1.017, 6.368, 7.829], [5.783, 4.693, 5.771], [9.318, 7.638, 8.457], [0.85, 5.48, 12.707], [0.41, 4.4, 11.562], [3.634, 9.513, 11.922], [3.408, 0.54, 11.442], [9.826, 1.017, 12.283], [8.778, 4.847, 6.288], [7.184, 0.158, 11.544], [7.301, 9.563, 6.827], [8.658, 9.953, 6.048], [1.195, 3.08, 12.134], [5.656, 8.225, 12.671], [10.303, 7.266, 7.213], [7.121, 2.626, 11.505], [10.142, 0.188, 8.144], [4.367, 7.405, 7.518], [8.098, 3.468, 10.414], [7.586, 9.566, 8.43], [0.325, 8.695, 6.559], [10.347, 1.604, 8.911], [0.586, 2.57, 6.284], [7.761, 5.182, 10.46], [6.732, 8.081, 6.425], [9.319, 9.566, 10.543], [7.671, 6.544, 12.777], [8.686, 9.347, 20.71], [5.187, 6.624, 20.909], [1.688, 8.098, 22.295], [3.306, 7.9, 18.785], [3.429, 1.703, 22.719], [10.434, 0.262, 21.189], [5.18, 4.095, 20.713], [10.434, 5.511, 21.196], [8.984, 8.438, 16.608], [5.189, 8.098, 22.3], [3.442, 4.803, 18.921], [9.421, 3.799, 11.439], [6.935, 0.26, 21.196], [1.932, 2.326, 17.634], [6.933, 1.7, 22.724], [0.036, 7.987, 18.559], [10.437, 9.394, 22.662], [1.685, 6.624, 20.907], [4.986, 7.599, 16.885], [8.646, 4.363, 18.554], [1.684, 1.374, 20.903], [0.018, 0.054, 19.028], [8.681, 2.847, 22.3], [0.103, 1.197, 17.346], [10.26, 0.517, 15.446], [5.136, 10.284, 17.101], [6.686, 1.167, 17.461], [7.022, 7.994, 18.33], [1.681, 2.846, 22.296], [6.94, 9.394, 22.672], [1.75, 10.22, 16.974], [5.756, 5.067, 16.829], [3.436, 6.954, 22.719], [1.376, 5.39, 16.913], [6.99, 0.675, 15.441], [5.348, 4.163, 18.489], [8.546, 9.882, 15.232], [1.785, 9.057, 18.722], [10.433, 1.699, 22.72], [3.435, 5.511, 21.194], [8.686, 6.625, 20.908], [10.454, 6.785, 16.939], [1.561, 4.192, 18.442], [8.684, 1.377, 20.907], [3.449, 1.045, 17.202], [6.885, 10.457, 19.072], [3.439, 9.396, 22.671], [10.438, 6.952, 22.723], [10.042, 3.012, 17.914], [8.672, 9.2, 18.556], [5.192, 9.345, 20.714], [5.185, 1.373, 20.91], [7.246, 2.916, 18.252], [8.688, 8.098, 22.297], [6.934, 5.51, 21.197], [10.424, 5.318, 19.088], [1.015, 7.81, 15.585], [3.434, 0.26, 21.193], [6.924, 4.142, 22.674], [1.691, 9.345, 20.709], [4.893, 2.349, 17.647], [5.181, 2.848, 22.299], [3.39, 0.007, 19.034], [7.126, 8.219, 14.915], [5.079, 8.833, 18.531], [8.675, 4.097, 20.716], [6.938, 6.95, 22.725], [1.681, 4.095, 20.713], [6.752, 6.758, 16.593], [10.426, 4.142, 22.67], [3.43, 4.145, 22.671], [3.492, 0.988, 15.195], [8.672, 5.72, 16.964], [3.669, 8.832, 14.908], [1.628, 9.73, 14.779], [3.648, 6.73, 15.112], [8.631, 0.387, 17.349], [5.092, 10.405, 14.299], [0.852, 7.465, 12.15], [8.78, 9.499, 13.282], [5.719, 6.295, 14.562], [6.924, 5.345, 19.139]]}, "structure_after_r2SCAN": {"cell_angstrom": [10.5, 10.5, 28.0], "elements": "O Si O O Si O O O Si O O O Si Si O O Si O O Si Si Si O O O O O O O Si Si O O Si O Si Si O Si O O O O O O O Si O O Si O Si O Si O Si O O O Si O O O Si O O Si Si O O O O O O Hf O O Hf O Hf O Hf O O Hf O O O O O O Hf O O Hf Hf O O Hf O Hf O O O O O O Hf Hf Hf O Hf O Hf Hf O Hf O O O O Hf O O O Hf Hf O O Hf O O O Hf O O Hf O O O Hf O O O O O Bi Bi O Bi Bi O O O", "tags": "1110100111100111100000000110110111001101000010001111101001101001000010112221222212112121221121211111221121111122211211221122122112221211122212211111111111", "positions_angstrom": [[3.333, 6.941, 12.638], [8.777, 10.323, 11.814], [5.941, 6.161, 9.134], [5.727, 4.44, 7.363], [6.57, 7.26, 13.558], [9.86, 3.636, 5.964], [4.069, 10.345, 7.702], [7.511, 7.803, 10.397], [0.737, 1.618, 11.736], [6.824, 3.481, 9.282], [1.002, 4.828, 10.107], [3.89, 1.062, 5.36], [5.192, 7.603, 6.148], [6.222, 1.376, 11.016], [1.652, 7.42, 10.211], [3.258, 5.722, 9.123], [1.676, 6.068, 9.3], [2.062, 2.992, 5.712], [9.553, 6.292, 6.122], [6.739, 4.906, 8.521], [4.602, 10.347, 6.157], [10.162, 10.208, 6.589], [0.714, 2.523, 7.9], [4.682, 3.587, 5.275], [3.867, 2.398, 7.618], [9.724, 6.742, 11.071], [2.05, 0.788, 12.307], [0.279, 1.008, 5.792], [8.992, 2.307, 9.451], [8.484, 8.651, 9.407], [3.622, 2.554, 5.999], [4.429, 7.829, 10.222], [4.82, 1.213, 11.976], [8.161, 6.522, 11.154], [6.201, 0.14, 6.324], [4.479, 6.776, 8.991], [4.217, 7.988, 11.782], [0.776, 1.33, 10.179], [4.22, 1.172, 8.644], [3.21, 0.894, 9.903], [7.399, 4.626, 5.387], [4.439, 8.884, 5.45], [8.222, 4.952, 7.834], [5.248, 6.187, 5.353], [5.634, 1.185, 9.504], [1.017, 6.368, 7.829], [5.783, 4.693, 5.771], [9.318, 7.638, 8.457], [0.792, 5.503, 12.718], [0.392, 4.404, 11.569], [3.593, 9.484, 11.959], [3.405, 0.523, 11.441], [9.83, 0.996, 12.27], [8.778, 4.847, 6.288], [7.201, 0.146, 11.522], [7.301, 9.563, 6.827], [8.658, 9.953, 6.048], [1.184, 3.093, 12.164], [5.638, 8.171, 12.602], [10.303, 7.266, 7.213], [7.111, 2.623, 11.496], [10.142, 0.188, 8.144], [4.367, 7.405, 7.518], [8.089, 3.45, 10.393], [7.586, 9.566, 8.43], [0.325, 8.695, 6.559], [10.347, 1.604, 8.911], [0.586, 2.57, 6.284], [7.779, 5.167, 10.433], [6.732, 8.081, 6.425], [9.347, 9.561, 10.496], [7.707, 6.527, 12.732], [8.653, 9.113, 20.508], [5.153, 6.391, 20.707], [1.654, 7.865, 22.093], [3.3, 7.718, 18.639], [3.395, 1.469, 22.517], [10.4, 0.028, 20.987], [5.146, 3.861, 20.511], [10.4, 5.277, 20.994], [9.116, 8.344, 16.396], [5.155, 7.864, 22.098], [3.403, 4.616, 18.749], [9.417, 3.782, 11.432], [6.901, 0.027, 20.994], [1.908, 2.146, 17.481], [6.899, 1.466, 22.522], [0.041, 7.746, 18.367], [10.403, 9.16, 22.46], [1.651, 6.39, 20.705], [4.925, 7.367, 16.756], [8.615, 4.199, 18.327], [1.65, 1.141, 20.701], [-0.006, -0.164, 18.848], [8.647, 2.613, 22.098], [0.083, 1.03, 17.18], [10.254, 0.436, 15.287], [5.112, 10.099, 16.866], [6.664, 1.002, 17.292], [7.035, 7.824, 18.07], [1.648, 2.612, 22.094], [6.906, 9.16, 22.47], [1.713, 10.049, 16.815], [5.667, 4.81, 16.608], [3.403, 6.72, 22.517], [1.349, 5.196, 16.712], [7.002, 0.608, 15.296], [5.303, 3.959, 18.29], [8.548, 9.805, 15.089], [1.768, 8.838, 18.519], [10.4, 1.466, 22.518], [3.401, 5.277, 20.992], [8.652, 6.391, 20.706], [10.444, 6.621, 16.69], [1.52, 4.012, 18.237], [8.65, 1.144, 20.705], [3.41, 0.86, 17.05], [6.831, 10.241, 18.878], [3.405, 9.163, 22.469], [10.404, 6.718, 22.521], [10.012, 2.854, 17.7], [8.683, 8.997, 18.34], [5.158, 9.111, 20.512], [5.151, 1.14, 20.708], [7.21, 2.747, 18.083], [8.654, 7.864, 22.095], [6.9, 5.276, 20.995], [10.384, 5.113, 18.905], [1.143, 7.622, 15.437], [3.4, 0.027, 20.991], [6.891, 3.909, 22.472], [1.657, 9.112, 20.508], [4.858, 2.144, 17.488], [5.147, 2.615, 22.097], [3.374, -0.2, 18.844], [7.081, 8.144, 14.85], [5.078, 8.648, 18.319], [8.642, 3.863, 20.514], [6.905, 6.717, 22.523], [1.648, 3.862, 20.511], [6.651, 6.508, 16.408], [10.393, 3.909, 22.468], [3.396, 3.912, 22.469], [3.4, 0.798, 15.04], [8.631, 5.574, 16.755], [3.641, 8.664, 14.806], [1.656, 9.626, 14.6], [3.525, 6.55, 14.872], [8.608, 0.218, 17.209], [5.078, 10.232, 14.224], [0.826, 7.475, 12.082], [8.806, 9.404, 13.171], [5.697, 6.19, 14.416], [6.878, 5.172, 18.921]]}, "run_times": ["melt and quench of 2 cells with the learned potential PET-MAD, 64 runs (154 atoms): 1,754 to 5,091 s each on 4 vCPUs (AMD EPYC, Intel Xeon).", "r²SCAN relaxation, 128 runs (154 atoms): 95 to 1,143 s each on 16 vCPUs (AMD EPYC, Intel Xeon).", "HSE06 single point, 4 runs (154 atoms): 344 to 1,081 s each on 16 vCPUs (AMD EPYC, Intel Xeon)."]}